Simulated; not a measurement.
{"formula": "BaAcO2Br", "space_group": "I4mm", "property": "electric field gradients and quadrupole couplings", "method": {"name": "r²SCAN+rVV10", "program": "dft", "known_error": "In our tests on 74 crystals, 83 quadrupole couplings of various elements lay typically 10% from the measured ones, and within 25% four times in five, though small ones can be far off."}, "notes": ["The gradients are for atoms at rest. Vzz is the tensor's principal value of largest size. A coupling is the size of eQVzz/h, for the isotope's tabulated quadrupole moment Q (Stone, IAEA, INDC(NDS)-0833, 2021).", "We haven't compared a gradient at Ac with measurement, so the known error doesn't cover it.", "The values leave out spin–orbit coupling.", "The remaining notes are on the crystal's structure and ground state.", "The gap in r²SCAN+rVV10 is typically 20 to 30% too narrow, by our tests."], "structure": {"cell": {"a": 4.261, "c": 13.604}, "sites": [["Ba", "2a", 0, 0, 0], ["Ac", "2a", 0, 0, 0.3175], ["O", "4b", 0, 0.5, 0.3971], ["Br", "2a", 0, 0, 0.659]], "relaxed_in": "r²SCAN+rVV10", "starting_structure": "a calculated one from the Alexandria database"}, "values": {"sites": {"Ba": {"Vzz_1e21_V_per_m2": 7.14, "asymmetry": 0.0, "isotope": "137Ba", "quadrupole_coupling_size_MHz": 40.7, "highest_NQR_line_MHz": 20.4}, "Ac": {"Vzz_1e21_V_per_m2": 48.7, "asymmetry": 0.0}, "O": {"Vzz_1e21_V_per_m2": -1.0, "asymmetry": 0.77, "isotope": "17O", "quadrupole_coupling_size_MHz": 0.618, "highest_NQR_line_MHz": 0.17}, "Br": {"Vzz_1e21_V_per_m2": -4.18, "asymmetry": 0.0, "Vzz_axis": "along c", "isotope": "79Br", "quadrupole_coupling_size_MHz": 31.2, "highest_NQR_line_MHz": 15.6}}}, "ground_state": {"method": "r²SCAN+rVV10", "program": "dft", "energy_above_hull_meV_per_atom": 35, "magnetic_order": "none"}, "notes_on_the_results": {"notes": ["By Löwdin's projections, Br's p orbital along the axis of Vzz holds 1.80 electrons, and the two across it 1.80 each on average. These counts move charge from anions to cations, so they compare only between sites with like neighbours, and to about 0.03 electron. In our tests an imbalance of under 0.2 electron followed the gradient poorly."]}, "run_times": {"this_property": ["r²SCAN+rVV10 single point with electric field gradients (5 atoms, 288 k-points): 7 s on 4 vCPUs (AMD EPYC).", "r²SCAN+rVV10 single point (5 atoms, 288 k-points): 8 s on 4 vCPUs (AMD EPYC).", "Together these used 60 vCPU-seconds."]}}